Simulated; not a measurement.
{"formula": "Ru2As3", "space_group": "C2/m", "property": "optical response and colour of a metal", "method": {"name": "r²SCAN", "program": "dft", "known_error": "In our tests on 21 metals, its reflectance near 633 nm missed the measured one by 4 percentage points in the median, but by 19 to 28 in copper, TiN and AuAl₂, and in an earlier test by 38 in VN."}, "notes": ["The spectrum is that of independent particles, without local fields or spin–orbit coupling. The free electrons' damping isn't calculated, but taken as 0.1 eV. The transitions between bands are smeared by 0.1 eV, and their lifetimes, which would smooth peaks and dips, are left out.", "A reflectance is a flat surface's at normal incidence, and the colour is that of its mirror reflection in daylight. They and ε are means over polarisations. The film is free-standing and has that mean ε, and the sunlight is AM1.5G. The sphere is far smaller than the wavelength, and a value for a range is a mean over photon energy. The dip is the lowest clear local minimum from 390 to 750 nm, and its place is only rough.", "The lowest plasmon is taken as the first energy at which ε₁ rises through zero with an ε₂ under 2, or under 5 if that zero is sharp. The strongest peak of energy loss can lie far higher. Over 8 eV ε₁ often grazes zero, so the plasmon can be many eV wide, and another zero could have counted. Its energy hasn't been tested against measurement."], "values": {"unscreened_plasma_energy_of_free_electrons_eV": 2.85, "least_unscreened_plasma_energy_over_polarisations_eV": 2.06, "polarisation_of_plasmon_and_onset": "in the direction in which the crystal conducts best", "lowest_plasmon_eV": 21.96, "interband_onset_eV": null, "reflectance_percent": {"450 nm": 45, "550 nm": 47, "633 nm": 49, "650 nm": 49}, "permittivity_at_633_nm": {"ε1": 13, "ε2": 20}, "dip_in_reflectance": {"wavelength_nm": 490, "reflectance_percent": 44}, "interband_ε2": {"0.5 eV": 17, "0.75 eV": 19, "1 eV": 17, "1.25 eV": 18, "1.5 eV": 21, "2 eV": 20, "3 eV": 17, "5 eV": 16}, "colour_CIELAB": {"L*": 74, "a*": 2, "b*": 2, "C*": 3}, "sunlight_absorbed_by_an_opaque_piece_percent": 52, "daylight_through_a_10_nm_film_percent": 24, "width_of_hyperbolic_range_eV": 0.0, "absorption_of_a_small_sphere_in_water_um2_per_um3": {"400 to 700 nm": 9.0, "700 to 1350 nm": 3.9}, "mean_interband_ε2_from_800_to_2500_nm": 18}, "structure": {"cell": {"a": 12.125, "b": 3.618, "c": 8.817, "beta": 121.59}, "sites": [["Ru", "4i", 0.1395, 0, 0.356], ["Ru", "4i", 0.2485, 0, 0.1313], ["As", "4i", 0.0951, 0, 0.8154], ["As", "4i", 0.3806, 0, 0.4651], ["As", "4i", 0.3904, 0, 0.8599]], "relaxed_in": "r²SCAN", "starting_structure": "a guess, made by putting other elements into another crystal's structure, and relaxing or resizing it with learned potentials"}, "ground_state": {"method": "r²SCAN", "program": "dft", "energy_above_hull_meV_per_atom": 92, "magnetic_order": "none"}, "notes_on_the_results": {"notes": ["The free electrons' plasma energy is 2.85 eV (3.4 along b, 2.9 at 4° from c and 2.1 nearly perpendicular to the bc plane). The plasmon is given for light polarised in the direction in which the crystal conducts best. That polarisation's ε₁ first rises through zero at 0.66 eV, but with an ε₂ of 21 that is too damped to count as a plasmon. The lowest zero that is sharp, or has little loss, is the plasmon at 21.96 eV.", "Up to 8 eV, the mean ε₂ of the transitions between bands has local peaks of 21 at 1.5 eV and 20 at 3.6 eV. For light polarised in the direction in which the crystal conducts best, the ε₂ of the transitions between bands is already over 1 at 0.3 eV, the lowest energy that is looked at, so no onset is given. A clear window, in which it stays under 1 just above the plasmon, is looked for only where the plasmon lies under 5 eV.", "At 633 nm, depending on the polarisation, the reflectance runs from 46 to 52%, a contrast of 6 points.", "The absorption of a small sphere of it in water has no strong, clear peak between 0.5 and 5 eV, but rises to 34 μm² per μm³ by 5 eV. The sphere's plasmon needs ε₁ near −3.5 and a small ε₂.", "From 4.05 eV to 4.83 eV, ε₁ is negative for one polarisation and positive for another, and that is the widest of several such stretches. But to count as hyperbolic it has to be larger in size than ε₂ in both, and no such range is 0.05 eV wide. Within that stretch it comes nearest at 4.40 eV, where ε is −4.2 + 18i along b and 4.5 + 20i at 14° from a."]}, "run_times": {"this_property": ["r²SCAN single point with independent-particle optics (10 atoms, 400 k-points, 148 bands, k·p interpolation between the k-points): 74 s on 16 vCPUs (Intel Xeon)."]}}